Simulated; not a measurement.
{"material": "amorphous SiO₂/largely crystalline HfO₂ with an oxide layer of 75% Li and 25% Sc", "family": "dipole layers between amorphous silica and largely crystalline hafnia", "design": {"dopant": "Li", "codopant": "Sc", "share": 25}, "added_cations_1e14_per_cm2": {"Li": 5.44, "Sc": 1.81}, "method": "Learned potentials made this structure. NEP89 quenched the two films, and PET-MAD relaxed them, and then, with every mass set to 25 u, melted the middle of the stack at 5000 K, held it at 3200 K for 4.5 ps, cooled it to 1400 K in 9 ps and then to 100 K, and relaxed it. r²SCAN at 500 eV (PAW, Γ point, dipole correction) then relaxed it for up to 12 steps, towards 0.12 eV/Å. Atoms tagged 0 stayed where the potentials put them, and those tagged 2 moved as one body. The undoped stacks' and crystalline oxides' values were calculated beforehand in the DFT code, with the same PAW files. A threshold shift is the vacuum step of a blank, which is the same stack with a layer of HfO₂, less this stack's.", "check_against_measurements": "This method missed its check: for six elements, differences between mean shifts were 0.32 V off, where 0.25 was allowed and predicting no change gives 0.44. That supports a large change's direction, and not its size. The other quantities are unchecked. No measured shift was compared for Li. Measured with Sc alone, in other stacks: −0.05 V for a whole film of its oxide, with fixed charge taken out (Adachi et al., ECS Transactions 11(4), 157, 2007).", "limits": "There is no silicon channel, gate metal or fixed charge, and the layer was put at the interface by hand. The potentials have no explicit long-range electrostatics. PET-MAD's energies favour large dipoles more than r²SCAN's do, so it probably exaggerates differences between layers. The slab's free faces can set its gap. The melt's height is fixed by an assumed volume for each oxide, which the added thickness mostly repeats.", "note": "This is one small glass. Its step scatters from glass to glass by 0.6 to 1.2 V, depending on the layer, so only the mean of many is a prediction. A state's shares are as the DFT code divides it among the atoms, and another division would give other shares.", "zero_of_the_shifts": "The blank only adds HfO₂ to HfO₂, which should shift nothing, yet its vacuum step lies 0.26 ± 0.05 V from that of the stack with no layer, for an unknown cause. So the zero of these shifts is unsure by about that much, and those from the blank were mostly more negative than the measured ones.", "threshold_shift_of_all_cells_V": {"mean": -0.676, "standard_error": 0.066, "cells": 127, "mean_from_the_stack_with_no_layer": -0.414}, "r2SCAN": {"vacuum_step_hafnia_less_silica_eV": -0.228, "slab_gap_eV": 4.225, "highest_filled_state_shares": {"Si": 0.02, "O": 0.94, "Hf": 0.03, "Li": 0.01, "Sc": 0.0}, "lowest_empty_state_shares": {"Si": 0.05, "O": 0.47, "Hf": 0.45, "Li": 0.01, "Sc": 0.01}, "threshold_shift_V": -1.299, "largest_force_left_eV_per_angstrom": 0.087, "dopants": {"Li": {"effective_coordination_number": 3.19, "oxygen_bond_angstrom": 1.973, "share_of_its_oxygens_on_Si": 0.52, "share_of_its_oxygens_on_Hf": 0.62}, "Sc": {"effective_coordination_number": 4.82, "oxygen_bond_angstrom": 2.081, "share_of_its_oxygens_on_Si": 0.55, "share_of_its_oxygens_on_Hf": 0.73}}, "Si_O_Si_bridges": 40, "oxygens_on_one_Si": 16, "O_O_bonds": 0}, "structure_from_the_learned_potentials": {"cell_angstrom": [10.5, 10.5, 28.0], "elements": "Si Si O O Si O Si O Si Si O O O O O O Si O O Si O O Si O O O O O Si O O O O Si O O Si Si O O Si O Si Si O O Si Si O O O O O O Si O O O O O O O Si O O Si O Si Si O O Si O O O Hf Hf O Hf Hf O Hf Hf O O O O O O Hf O O O O O O O O O Hf Hf O O O Hf Hf O O O Hf O O O O Hf O Hf O O Hf Hf O Hf Hf Hf Hf O O O O O Hf O Hf O O O O O Hf O O O Hf Li O O Li O Li O Sc O Li O Sc Li Li", "tags": "10101111000111100010000110110000000110011110001110101001110001100001000111221222111212212211122122212112111212222121112212112121112222112121112211111111111111", "positions_angstrom": [[10.118, 5.327, 13.15], [3.743, 7.962, 6.352], [9.187, 8.551, 10.679], [6.683, 7.696, 8.247], [10.453, 5.278, 16.147], [1.199, 7.754, 9.743], [1.424, 0.178, 13.287], [2.706, 5.616, 9.372], [7.82, 4.75, 7.405], [2.595, 2.684, 7.682], [5.491, 1.182, 6.519], [3.537, 3.325, 13.088], [4.343, 5.606, 15.098], [3.817, 8.962, 12.457], [7.524, 8.701, 12.474], [7.615, 5.301, 8.924], [2.109, 6.927, 8.662], [10.08, 1.79, 8.518], [6.673, 7.042, 10.618], [6.416, 6.373, 9.132], [4.412, 10.348, 8.481], [3.906, 3.559, 8.001], [4.159, 0.345, 6.944], [6.722, 9.646, 9.999], [0.935, 9.201, 12.802], [9.396, 4.462, 7.242], [4.79, 0.756, 13.626], [4.804, 0.545, 11.002], [6.806, 7.455, 6.636], [1.114, 6.364, 7.53], [6.284, 1.548, 9.015], [2.072, 2.208, 9.118], [2.573, 7.153, 5.5], [4.028, 4.717, 9.122], [5.128, 5.672, 8.469], [10.462, 3.921, 12.398], [10.394, 8.736, 9.568], [6.64, 1.864, 7.45], [7.368, 5.939, 6.38], [9.979, 4.827, 14.683], [9.995, 2.338, 12.315], [0.717, 6.555, 13.07], [7.453, 8.519, 10.907], [9.496, 8.738, 6.708], [3.752, 9.564, 6.052], [1.523, 3.654, 7.008], [4.077, 0.044, 12.359], [0.706, 1.354, 9.564], [4.355, 4.18, 10.64], [0.493, 5.216, 5.312], [5.635, 4.88, 12.904], [6.892, 3.44, 7.172], [8.864, 6.188, 12.64], [9.544, 8.254, 8.269], [1.056, 6.641, 5.938], [5.695, 3.392, 15.113], [0.595, 10.216, 9.581], [0.453, 1.932, 11.023], [3.296, 7.754, 7.917], [2.926, 1.389, 6.791], [8.011, 1.134, 7.052], [9.948, 4.065, 17.156], [4.162, 4.591, 12.26], [10.473, 7.84, 5.755], [5.292, 7.533, 6.02], [9.605, 1.288, 7.024], [10.063, 10.273, 6.642], [5.558, 0.227, 9.623], [0.107, 3.94, 6.304], [7.954, 8.522, 6.165], [10.096, 2.412, 5.916], [5.751, 4.98, 14.586], [9.251, 8.764, 14.735], [1.557, 5.107, 16.322], [1.857, 4.096, 20.871], [8.576, 0.595, 22.253], [4.595, 0.731, 18.486], [4.575, 7.601, 20.677], [3.33, 0.597, 22.262], [5.99, 2.347, 21.152], [5.812, 9.467, 18.998], [2.478, 7.588, 13.103], [9.992, 0.491, 18.551], [9.827, 4.099, 20.666], [8.369, 1.155, 17.649], [9.826, 0.598, 20.67], [4.626, 2.351, 22.629], [0.177, 0.017, 16.622], [4.575, 0.601, 20.674], [0.743, 5.847, 21.152], [2.559, 0.72, 12.228], [4.586, 7.442, 17.496], [7.01, 8.455, 16.399], [9.824, 7.598, 20.667], [1.856, 7.599, 20.872], [5.126, 1.39, 16.593], [9.874, 2.35, 22.626], [7.434, 9.348, 22.676], [7.433, 5.843, 22.681], [6.468, 7.747, 18.149], [5.99, 9.347, 21.154], [9.902, 6.733, 16.527], [3.147, 10.125, 17.691], [2.183, 2.348, 22.688], [10.224, 7.577, 18.428], [8.424, 9.855, 16.146], [5.866, 5.855, 19.113], [2.184, 9.348, 22.687], [0.667, 9.364, 19.095], [3.328, 7.598, 22.264], [7.105, 0.597, 20.861], [4.576, 4.105, 20.677], [1.855, 0.598, 20.874], [8.495, 1.974, 12.29], [0.743, 2.347, 21.156], [5.95, 2.214, 19.094], [5.177, 4.056, 18.626], [8.299, 6.511, 18.57], [9.875, 9.344, 22.627], [8.579, 7.594, 22.253], [8.844, 4.652, 18.725], [7.432, 2.345, 22.675], [1.881, 9.4, 16.455], [3.216, 6.427, 16.504], [0.742, 9.347, 21.155], [4.104, 2.146, 14.9], [7.106, 4.097, 20.862], [3.516, 4.815, 17.796], [2.402, 2.487, 16.017], [3.458, 2.451, 18.618], [7.102, 7.595, 20.869], [3.328, 4.097, 22.263], [9.874, 5.845, 22.624], [8.578, 4.095, 22.251], [2.598, 7.887, 15.055], [0.337, 1.404, 13.467], [4.625, 5.848, 22.638], [7.056, 5.756, 14.899], [2.182, 5.848, 22.683], [1.953, 3.406, 17.704], [8.858, 9.131, 18.109], [0.311, 5.724, 19.082], [4.627, 9.35, 22.633], [5.988, 5.845, 21.16], [7.328, 1.06, 13.347], [0.628, 2.228, 18.886], [3.322, 5.971, 12.336], [8.066, 7.133, 15.404], [7.151, 3.969, 17.746], [7.06, 6.116, 12.563], [7.654, 0.907, 15.179], [9.5, 8.149, 12.935], [1.744, 7.667, 17.504], [0.802, 1.515, 15.414], [2.153, 0.108, 14.735], [7.036, 2.207, 16.555], [3.434, 8.043, 18.984], [2.371, 2.544, 11.708]]}, "structure_after_r2SCAN": {"cell_angstrom": [10.5, 10.5, 28.0], "elements": "Si Si O O Si O Si O Si Si O O O O O O Si O O Si O O Si O O O O O Si O O O O Si O O Si Si O O Si O Si Si O O Si Si O O O O O O Si O O O O O O O Si O O Si O Si Si O O Si O O O Hf Hf O Hf Hf O Hf Hf O O O O O O Hf O O O O O O O O O Hf Hf O O O Hf Hf O O O Hf O O O O Hf O Hf O O Hf Hf O Hf Hf Hf Hf O O O O O Hf O Hf O O O O O Hf O O O Hf Li O O Li O Li O Sc O Li O Sc Li Li", "tags": "10101111000111100010000110110000000110011110001110101001110001100001000111221222111212212211122122212112111212222121112212112121112222112121112211111111111111", "positions_angstrom": [[10.006, 5.37, 13.076], [3.743, 7.962, 6.352], [9.162, 8.562, 10.672], [6.683, 7.696, 8.247], [10.308, 5.272, 16.06], [1.194, 7.759, 9.738], [1.357, 0.242, 13.218], [2.699, 5.61, 9.353], [7.82, 4.75, 7.405], [2.595, 2.684, 7.682], [5.491, 1.182, 6.519], [3.448, 3.375, 13.053], [4.215, 5.69, 15.061], [3.726, 8.996, 12.404], [7.466, 8.72, 12.464], [7.615, 5.301, 8.924], [2.109, 6.927, 8.662], [10.08, 1.79, 8.518], [6.643, 7.056, 10.609], [6.416, 6.373, 9.132], [4.412, 10.348, 8.481], [3.906, 3.559, 8.001], [4.159, 0.345, 6.944], [6.714, 9.65, 9.979], [0.859, 9.261, 12.757], [9.396, 4.462, 7.242], [4.706, 0.793, 13.587], [4.79, 0.553, 10.988], [6.806, 7.455, 6.636], [1.114, 6.364, 7.53], [6.284, 1.548, 9.015], [2.072, 2.208, 9.118], [2.573, 7.153, 5.5], [4.028, 4.717, 9.122], [5.128, 5.672, 8.469], [10.338, 3.975, 12.298], [10.381, 8.738, 9.579], [6.64, 1.864, 7.45], [7.368, 5.939, 6.38], [9.844, 4.827, 14.592], [9.91, 2.381, 12.249], [0.627, 6.585, 13.027], [7.427, 8.519, 10.898], [9.496, 8.738, 6.708], [3.752, 9.564, 6.052], [1.523, 3.654, 7.008], [4.009, 0.075, 12.322], [0.705, 1.354, 9.563], [4.337, 4.189, 10.634], [0.493, 5.216, 5.312], [5.547, 4.95, 12.9], [6.892, 3.44, 7.172], [8.762, 6.256, 12.598], [9.544, 8.254, 8.269], [1.056, 6.641, 5.938], [5.537, 3.47, 15.118], [0.586, 10.218, 9.585], [0.412, 1.972, 10.989], [3.296, 7.754, 7.917], [2.926, 1.389, 6.791], [8.011, 1.134, 7.052], [9.822, 4.068, 17.077], [4.094, 4.636, 12.236], [10.473, 7.84, 5.755], [5.292, 7.533, 6.02], [9.605, 1.288, 7.024], [10.063, 10.273, 6.642], [5.553, 0.232, 9.622], [0.107, 3.94, 6.304], [7.954, 8.522, 6.165], [10.096, 2.412, 5.916], [5.625, 5.045, 14.577], [9.202, 8.8, 14.742], [1.416, 5.153, 16.211], [1.712, 4.168, 20.772], [8.431, 0.667, 22.154], [4.454, 0.791, 18.409], [4.43, 7.673, 20.578], [3.185, 0.669, 22.163], [5.846, 2.419, 21.053], [5.676, 9.551, 18.898], [2.392, 7.621, 13.048], [9.878, 0.557, 18.454], [9.682, 4.171, 20.567], [8.227, 1.18, 17.567], [9.681, 0.67, 20.571], [4.481, 2.423, 22.53], [0.089, 0.142, 16.528], [4.43, 0.673, 20.575], [0.598, 5.919, 21.053], [2.495, 0.76, 12.146], [4.4, 7.529, 17.434], [6.883, 8.478, 16.349], [9.68, 7.67, 20.568], [1.711, 7.671, 20.773], [4.994, 1.422, 16.514], [9.729, 2.422, 22.527], [7.289, 9.42, 22.577], [7.288, 5.915, 22.582], [6.282, 7.798, 18.087], [5.846, 9.419, 21.055], [9.724, 6.706, 16.461], [3.013, 10.17, 17.622], [2.038, 2.42, 22.589], [10.083, 7.634, 18.34], [8.262, 9.906, 16.08], [5.71, 5.912, 19.01], [2.039, 9.42, 22.588], [0.539, 9.432, 19.002], [3.183, 7.67, 22.165], [6.96, 0.669, 20.762], [4.431, 4.177, 20.578], [1.71, 0.67, 20.775], [8.424, 1.965, 12.204], [0.598, 2.419, 21.057], [5.813, 2.283, 18.989], [5.015, 4.123, 18.525], [8.152, 6.571, 18.502], [9.73, 9.416, 22.528], [8.434, 7.666, 22.154], [8.7, 4.716, 18.637], [7.287, 2.417, 22.576], [1.75, 9.486, 16.365], [3.046, 6.496, 16.444], [0.597, 9.419, 21.056], [3.972, 2.175, 14.862], [6.961, 4.169, 20.763], [3.324, 4.926, 17.78], [2.284, 2.569, 15.955], [3.33, 2.529, 18.514], [6.957, 7.667, 20.77], [3.183, 4.169, 22.164], [9.729, 5.917, 22.524], [8.434, 4.167, 22.152], [2.482, 7.96, 14.974], [0.273, 1.469, 13.403], [4.48, 5.92, 22.539], [6.934, 5.844, 14.847], [2.037, 5.92, 22.584], [1.804, 3.489, 17.642], [8.767, 9.2, 17.997], [0.185, 5.777, 18.974], [4.482, 9.422, 22.534], [5.843, 5.917, 21.061], [7.214, 1.101, 13.268], [0.496, 2.298, 18.814], [3.241, 6.01, 12.266], [8.027, 7.111, 15.504], [7.028, 4.034, 17.665], [6.948, 6.343, 12.821], [7.505, 0.964, 15.101], [9.442, 8.195, 12.948], [1.551, 7.744, 17.38], [0.697, 1.604, 15.343], [2.104, 0.208, 14.66], [6.91, 2.256, 16.502], [3.237, 8.151, 18.906], [2.292, 2.611, 11.7]]}, "run_times": ["melt and quench of 2 cells with the learned potential PET-MAD, 64 runs (158 atoms): 2,094 to 6,253 s each on 4 vCPUs (AMD EPYC, Intel Xeon).", "r²SCAN relaxation, 127 runs (158 atoms): 86 to 1,004 s each on 16 vCPUs (AMD EPYC, Intel Xeon).", "HSE06 single point, 4 runs (158 atoms): 359 to 595 s each on 16 vCPUs (AMD EPYC, Intel Xeon)."]}